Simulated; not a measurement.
{"formula": "Sc2OBr2", "space_group": "C2/m", "property": "relaxed structure and formation energy", "method": {"name": "r²SCAN+rVV10", "program": "dft", "known_error": "On layered crystals in our tests, it missed measured formation enthalpies by 0.08 eV per atom and volumes by 1.9% on average. Its competing phases and elements may have used any of our builds. Put on one zero, their energies agreed within 0.13 meV per atom in nine of ten, but about one magnetic run in fifty ended in another state."}, "notes": ["The hull is built from a list of measured and predicted phases of these elements, in the same method. Most of those were relaxed by a learned potential and then loosely by DFT, which in a few left the potential's cell as it was.", "In our tests the cohesive energies of 22 transition metals missed by 0.4 eV per atom on average, and a compound carries its elements' errors in proportion.", "A label such as Sc1 counts that element's sites, in the structure's order.", "The formation energy is relative to hcp Sc (ferromagnetic in r²SCAN+rVV10, unlike the real metal; the moments lower that metal by about 40 meV per Sc atom), O₂ molecules and solid Br₂.", "Our list of phases has no other structure of this formula, so none was compared.", "r²SCAN+rVV10 can choose the wrong magnetic order, or give one to a crystal that really has none."], "caution": "Some of these results are doubtful; see the notes after them.", "structure": {"cell": {"a": 18.971, "b": 3.622, "c": 6.331, "beta": 96.26}, "sites": [["Sc", "4i", 0.1806, 0, 0.3821], ["Sc", "4i", 0.3176, 0, 0.0867], ["O", "4i", 0.2092, 0, 0.078], ["Br", "4i", 0.0913, 0, 0.6935], ["Br", "4i", 0.4178, 0, 0.7983]], "relaxed_in": "r²SCAN+rVV10", "before_relaxation": {"source": "a calculated one from the Alexandria database", "space_group": "C2/m", "cell": {"a": 20.709, "b": 3.666, "c": 6.342, "beta": 96.11}, "sites": [["Sc", "4i", 0.1845, 0, 0.3835], ["Sc", "4i", 0.3127, 0, 0.0873], ["O", "4i", 0.213, 0, 0.0833], ["Br", "4i", 0.1031, 0, 0.6982], ["Br", "4i", 0.406, 0, 0.7953]]}}, "values": {"formation_energy_eV_per_atom": -2.375, "energy_above_hull_meV_per_atom": 14, "cohesive_energy_eV_per_atom": 5.22, "band_gap_eV": 0.34, "gap_is_direct": false, "least_direct_gap_eV": 0.43, "density_g_per_cm3": 4.08, "volume_Å3_per_atom": 21.62, "magnetic_order": "ferrimagnetic", "kind_of_order_is_decided_in_this_method": false, "net_moment_μB_per_formula_unit": 0.0, "dimensions_of_bonding": 2, "is_polar": false, "nearest_neighbours_Å": {"Sc–O": 2.05, "Sc–Br": 2.74}, "neighbours": {"Sc1": "1 O at 2.06 Å, 3 Br (1 at 2.74 and 2 at 2.76 Å) and 7 Sc at 3.36 to 3.62 Å", "Sc2": "3 O (1 at 2.05 and 2 at 2.12 Å) and 3 Br (2 at 2.77 and 1 at 2.78 Å)", "O": "4 Sc (1 at 2.05, 1 at 2.06 and 2 at 2.12 Å)", "Br1": "3 Sc (1 at 2.74 and 2 at 2.77 Å)", "Br2": "3 Sc (2 at 2.76 and 1 at 2.78 Å)"}, "shortest_distances_of_other_pairs_Å": {"Sc–Sc": 3.23}, "lowest_mixture_of_other_formulas": [{"formula": "ScOBr", "space_group": "Pmmn", "share_of_atoms": 0.48, "formation_energy_eV_per_atom": -3.077, "structure_is_from": "the Materials Project"}, {"formula": "Sc2Br3", "space_group": "C2/m", "share_of_atoms": 0.4, "formation_energy_eV_per_atom": -1.622, "structure_is_from": "Alexandria"}, {"formula": "Sc2O", "space_group": "I4_1/amd", "share_of_atoms": 0.12, "formation_energy_eV_per_atom": -2.188, "structure_is_from": "OQMD"}], "energy_above_that_mixture_meV_per_atom": 14}, "notes_on_the_results": {"notes": ["DFT reaches this structure both by itself and after a learned potential has taken the relaxation's first steps. No distortion of lower symmetry was looked for, except any that an order of spins or orbitals brings, so the crystal may be unstable against one.", "Through its 1 O and 3 Br, Sc1 shares edges with 2 Sc, and corners with 5 Sc (Sc–O/Br–Sc 82 to 110°). Through its 3 O and 3 Br, Sc2 shares edges with 6 Sc, and corners with 3 Sc (Sc–O/Br–Sc 88 to 110°).", "The strongest bonds, judged by their lengths, form layers, and the shortest contact between those is Br–Br at 3.81 Å.", "The relaxed crystal is itself among the listed phases, one from Alexandria.", "The magnetic order is undecided, since a rougher run with opposed spins, which are slight within the atomic spheres, ended near or below parallel spins and wasn't followed up.", "The band gap is indirect, from a point near k = (1, 0.3, −0.5) to a point near k = (0.8, 0, −0.3). Both edges of the gap belong to the spin of the positive moments. The least direct gap within one spin lies at a point near k = (0.67, 0, −0.28). Here k is in the reciprocal axes of the conventional cell.", "In r²SCAN+rVV10, a gap as narrow as this crystal's is often half the real one, or less."]}, "run_times": {"relaxation_and_ground_state": ["The learned potential PET-MAD, first guess at the structure, which DFT may not use (10 atoms): 11 s on 4 vCPUs (AMD EPYC).", "r²SCAN+rVV10 single point, 4 runs (spin-polarised): from 5 s (10 atoms, 60 k-points) to 36 s (20 atoms, 48 k-points, light settings) on 16 vCPUs (AMD EPYC), summing to 95 s.", "r²SCAN+rVV10 single point, 13 runs: from 6 s (10 atoms, 96 k-points, light settings) to 90 s (20 atoms, 60 k-points, spin-polarised, light settings) on 4 vCPUs, summing to 7.4 min.", "r²SCAN+rVV10 relaxation, 5 runs (spin-polarised): from 9 s (10 atoms, 80 k-points, 2 steps) to 28 s (20 atoms, 48 k-points, 7 steps) on 16 vCPUs (AMD EPYC), summing to 98 s.", "r²SCAN+rVV10 relaxation, 6 runs: from 4 s (10 atoms, 450 k-points, spin-polarised, 2 steps) to 6 s (20 atoms, 48 k-points, spin-polarised, 7 steps) on one H100 GPU, summing to 28 s.", "r²SCAN+rVV10 single point with band energies, 2 runs (10 atoms, 200 k-points, spin-polarised): 15 s (bands at 60 k-points) and 26 s (bands at 182 k-points) on 16 vCPUs (AMD EPYC).", "r²SCAN+rVV10 single point with band energies (10 atoms, 200 k-points, bands at 15 k-points, spin-polarised): 33 s on 4 vCPUs (Intel Xeon 6975P-C).", "Together these used 95 vCPU-minutes and 28 s of an H100."]}}